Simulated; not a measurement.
{"formula": "La4GaSe2S", "space_group": "P2/m", "property": "orbital make-up of the electronic states", "method": {"name": "r²SCAN+rVV10, with Löwdin's projections of the states", "program": "our DFT code", "known_error": "In our tests on 61 crystals, our DFT code and VASP agreed within 0.05 eV on a centre and 1 point on a share nine times in ten, but another choice of orbitals often changes a share by 10 to 60% of itself, and typically moves a centre by 0.1 eV, or by 0.3 for an early metal's d and 0.7 for a metal's p."}, "notes": ["Our DFT code projects the states on free atoms' orbitals, made orthogonal by Löwdin's method, and our own script averages over energy, so counts and shares are approximate.", "A shell's centre is the mean energy of the middle 80% of its filled states, over all its element's atoms, and its marks are the means around their 10% and 90% points. Its count includes its share of the bonds, so a formally empty shell has one too.", "Energies are from the Fermi level, and states are counted down to −12 eV, or −17 for La 5d, Ga 4s, Ga 4p, Se 4p and S 3p. A shell may have gaps between its marks, so its centre is a mean and needn't be a level. Weight in a distant band can pull a mark far out, and the centre too.", "Densities of states are of both spins, and are converged to about 5%, except beside narrow peaks and in dips. Those at the Fermi level are averaged over about 0.1 eV, so beside a steep edge they take in its tail.", "The rest of the states lies in shells that aren't named, such as most elements' outer s, or in no orbital, as between the atoms. Most metals' empty p shells aren't projected on, so their neighbours' counts and shares take in part of that weight.", "The d shell of La is wide enough to take in part of the neighbours' states, so its weight in the filled states and at the Fermi level can be too high.", "The f shell of La is empty in the free atom, so its count is mixed in from other states, and its weight in the filled states and at the Fermi level depends much on the projection.", "These states are calculated without spin–orbit coupling, which would split Se 4p."], "structure": {"cell": {"a": 7.46, "b": 4.262, "c": 7.533, "beta": 109.08}, "sites": [["La", "2m", 0.2535, 0, 0.7607], ["La", "2n", 0.2509, 0.5, 0.2451], ["Ga", "1a", 0, 0, 0], ["Se", "1f", 0, 0.5, 0.5], ["Se", "1g", 0.5, 0, 0.5], ["S", "1e", 0.5, 0.5, 0]], "relaxed_in": "r²SCAN+rVV10", "starting_structure": "a calculated one from the Alexandria database"}, "values": {"filled_shells": {"La 5d": {"electrons_per_atom": 2.0, "centre_eV": -2.7, "lower_mark_eV": null, "upper_mark_eV": -0.4}, "La 4f": {"electrons_per_atom": 0.2, "centre_eV": -2.22, "lower_mark_eV": -4.5, "upper_mark_eV": -0.2}, "Ga 4s": {"electrons_per_atom": 1.2, "centre_eV": -5.55, "lower_mark_eV": -6.0, "upper_mark_eV": -4.1}, "Ga 4p": {"electrons_per_atom": 2.2, "centre_eV": -0.84, "lower_mark_eV": -1.8, "upper_mark_eV": -0.4}, "Se 4p": {"electrons_per_atom": 4.5, "centre_eV": -4.09, "lower_mark_eV": -4.9, "upper_mark_eV": -3.6}, "S 3p": {"electrons_per_atom": 4.6, "centre_eV": -4.37, "lower_mark_eV": -5.0, "upper_mark_eV": -3.6}}, "states_at_the_fermi_level_per_eV_per_atom": 0.5, "mean_states_per_eV_per_atom_in_ranges_from_the_fermi_level": {"−1.5 to 0 eV": 0.58, "−0.3 to 0 eV": 0.37, "0 to 0.3 eV": 0.52, "0 to 1.5 eV": 0.79}, "shares_at_the_fermi_level_percent": {"La 5d": 63, "Ga 4p": 16, "La 4f": 12, "Se 4p": 4, "S 3p": 1, "the rest": 4}, "states_at_the_fermi_level_per_eV_per_atom_of_its_element": {"La 5d": 0.63, "La 4f": 0.12, "Ga 4s": 0.003, "Ga 4p": 0.63, "Se 4p": 0.075, "S 3p": 0.039}}, "ground_state": {"method": "r²SCAN+rVV10", "program": "our DFT code", "energy_above_hull_meV_per_atom": 44, "magnetic_order": "none"}, "notes_on_the_results": {"notes": ["Part of La 5d lies far down, among the s bands, which pull its lower mark down to −7.9 eV, so that isn't given as a value.", "Within 1.5 eV of the Fermi level the density of states, per eV and atom and averaged over about 0.1 eV, is highest (1.74) at the upper end of that range. Unaveraged, it is under 0.002, as in a gap or a very light band, from about −3.19 to −1.39 eV."]}, "run_times": {"this_property": ["Our DFT code, r²SCAN+rVV10 single point with density of states (8 atoms, 200 k-points, 1,440-point k-mesh for the density of states): 28 s on 16 vCPUs (AMD EPYC)."]}}